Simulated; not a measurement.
{"formula": "Tl2Cr2SnS6", "space_group": "P-31m", "property": "refractive index and optical absorption", "method": {"name": "r²SCAN by independent particles, moved to HSE06's gap, without excitons, local fields, phonons or spin–orbit coupling", "program": "dft", "known_error": "We have no test on magnets, and in our tests on 54 other crystals with direct gaps over 1.2 eV, it missed the refractive index measured below the gap by 3% on average."}, "notes": ["In a magnet one shift for all transitions is crude, and those within an ion's own shell, which colour many such crystals, are missing. Its magnetic order, with its orbitals, has less symmetry than the given structure, and so adds to any difference between polarisations. Domains, or warmth, would average that part out. If p, d or f levels of Tl form a band edge, spin–orbit coupling mixes them, which can brighten a weak or forbidden transition, though not one that parity forbids, and can shrink the spread between polarisations.", "Spin–orbit coupling, which is left out, narrows the band gap by an estimated 0.08 eV, and may move the onsets by as much.", "HSE06 can open a false gap in a magnetic chalcogenide, pnictide or intermetallic compound of V, Cr, Fe, Co or Ni that is really a metal, or make a real gap far too wide: in one of our tests three times the measured one.", "The onsets share the error of HSE06's gap. In our tests on 44 magnetic insulators of 3d metals, HSE06 missed the measured gap, mostly an edge of absorption, by 0.7 eV on average, and was usually too wide.", "The remaining notes are on the crystal's structure and ground state.", "r²SCAN can choose the wrong magnetic order, or give one to a crystal that really has none."], "caution": "Some of these results are doubtful; see the notes after them.", "structure": {"cell": {"a": 6.252, "c": 7.656}, "sites": [["Tl", "2c", "1/3", "2/3", 0], ["Cr", "2d", "1/3", "2/3", 0.5], ["Sn", "1b", 0, 0, 0.5], ["S", "6k", 0.3481, 0, 0.3251]], "relaxed_in": "r²SCAN", "starting_structure": "a calculated one from the Open Quantum Materials Database"}, "values": {"refractive_index_at_long_wavelengths": 2.84, "electronic_permittivity": 8.08, "refractive_index_at_589_nm": 3.28, "refractive_index_at_589_nm_by_polarisation": {"across c": 3.35, "along c": 3.18}, "birefringence_at_long_wavelengths": 0.016, "birefringence_at_589_nm": 0.183, "abbe_number": null, "onset_of_direct_absorption_at_1_per_μm_eV": 2.0, "onset_above_band_gap_eV": 0.7, "onset_of_direct_absorption_at_10_per_μm_eV": 2.51, "direct_absorption_at_589_nm_per_μm": 5.3, "efficiency_of_an_ideal_solar_cell_0.5_μm_thick_by_direct_absorption_percent": 13.8}, "ground_state": {"method": "r²SCAN", "program": "dft", "energy_above_hull_meV_per_atom": 1, "magnetic_order": "antiferromagnetic"}, "notes_on_the_results": {"notes": ["Every transition is moved up by 0.37 eV, which makes the least direct gap 1.60 eV, as in HSE06. The band gap in HSE06 is 1.31 eV, and without phonons nothing is absorbed between the two.", "The transition across r²SCAN's least direct gap is forbidden or nearly so: its Kane energy 2|p|²/m is under 0.01 eV. The first transition at that point whose mean Kane energy is 1 eV or more lies 1.71 eV higher.", "Direct absorption that is under 1 per μm, but can still matter in a thick piece, begins at the least direct gap of 1.60 eV.", "Some polarisation reaches 1 per μm at 1.99 eV, and at 2.12 eV all of them do, a spread of 0.14 eV. By axis, it is first reached at 2.12 eV across c and 1.99 eV along c.", "Up to 9 eV, the mean ε₂, smoothed by 0.1 eV, has a peak of 11 at 4.3 eV.", "Light of 589 nm lies above the direct gap, so the index there is the real part of a complex one, which we haven't tested and which can change fast with the wavelength. The mean index rises by 0.4714 from 656 to 486 nm, for an Abbe number of 4.8, which doesn't count, since the crystal absorbs at or near those wavelengths.", "Sunlight (AM1.5G) offers 35.7 mA/cm² above the band gap of 1.31 eV, of which a film 500 nm thick on a mirror, with no reflection at its front, absorbs 15.1 by direct transitions. With only the radiative loss of a perfect absorber with that gap, a film's efficiency would be 13.8%.", "The order of its spins splits polarisations that the given structure makes alike, so the spread of the onsets is unsure, and the birefringence may owe something to that order.", "The remaining notes are on the crystal's structure and ground state.", "The crystal's relaxation began in space group P-3 with 11 atoms in the primitive cell, and ended within 0.03 Å of the higher symmetry of space group P-31m.", "In its magnetic order, a distortion shifts atoms by up to 0.01 Å, which is averaged out in the structure that is given.", "Without a U, the gap in r²SCAN of a compound with moments on an open d shell can be several times too narrow."]}, "run_times": {"this_property": ["HSE06 single point with band energies (22 atoms, 18 k-points, bands at 8 k-points, spin-polarised): 63 s on 32 vCPUs (Intel Xeon).", "PBEsol+U single point (22 atoms, 6 k-points, spin-polarised): 22 s on 4 vCPUs (Intel Xeon).", "HSE06 single point (22 atoms, 18 k-points, spin-polarised): 42 s on 32 vCPUs (Intel Xeon).", "r²SCAN single point with independent-particle optics (22 atoms, 72 k-points, 220 bands, k·p interpolation between the k-points, spin-polarised): 2.8 min on 16 vCPUs (Intel Xeon).", "r²SCAN single point with independent-particle optics (22 atoms, 72 k-points, 1 k-point for the optics, 53 empty bands, spin-polarised): 67 s on 16 vCPUs (Intel Xeon).", "Together these used 2.0 vCPU-hours."]}}